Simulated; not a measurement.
{"formula": "CuNb3O8", "space_group": "P2_1/c", "property": "Seebeck coefficient against doping and temperature", "of": {"carriers": "electrons"}, "method": {"name": "Boltzmann equation at a constant relaxation time, on HSE06's bands with spin–orbit coupling, as our own script fitted them to its levels and r²SCAN's", "program": "The DFT code and BoltzTraP2 26.3.1", "known_error": "In our tests on 16 doped crystals with gaps under 1 eV in r²SCAN, it missed 66 measured coefficients by 20 μV/K in the median, and nine in ten by under 70. Our checks add no k-points between the lines that a note describes, so a value can occasionally be off by several times what they show, above all where many bands cross near an edge, as in a supercell."}, "notes": ["Each mass is that of one parabolic band with as many electrons and the same conductivity or Seebeck coefficient.", "The values without an axis are for grains of all orientations side by side. In so low a symmetry the axes are the conductivity's principal ones, which are found anew at each doping and temperature.", "While one sign of carrier conducts, the coefficient depends on how the relaxation time changes with energy, and not on its length. The second set of values has scattering in proportion to the density of states, which in doped crystals missed measurements by more, nearly always falling short, and sometimes had the wrong sign.", "Doping only moves the Fermi level in the static crystal's bands, which is crude at 10²¹ per cm³. Phonon drag and polarons are left out, and whether the crystal can be so doped or so heated isn't calculated.", "The remaining notes are on the crystal's structure and ground state.", "r²SCAN binds monovalent Cu in oxides too weakly against divalent Cu and the metal, by about 0.1 eV for each Cu atom in our test against measurement. So it makes Cu₂O unstable against CuO and Cu, though the real one is stable.", "r²SCAN puts Cu's and Ag's filled d levels too high, so such a compound's gap is typically 0.8 to 1.5 eV too narrow, and can close."], "caution": "Some of these results are doubtful; see the notes after them.", "structure": {"cell": {"a": 7.523, "b": 5.047, "c": 15.314, "beta": 107.35}, "sites": [["Cu", "4e", 0.2409, 0.244, 0.0801], ["Nb", "4e", 0.0164, 0.7448, 0.1645], ["Nb", "4e", 0.2478, 0.7494, 0.4242], ["Nb", "4e", 0.4911, 0.2378, 0.3324], ["O", "4e", 0.0032, 0.0692, 0.0987], ["O", "4e", 0.0849, 0.581, 0.7844], ["O", "4e", 0.1475, 0.0734, 0.4527], ["O", "4e", 0.2349, 0.6025, 0.1549], ["O", "4e", 0.2782, 0.0781, 0.8452], ["O", "4e", 0.3507, 0.6028, 0.5387], ["O", "4e", 0.416, 0.0724, 0.2182], ["O", "4e", 0.4585, 0.5737, 0.8995]], "relaxed_in": "r²SCAN", "starting_structure": "a calculated one from the Materials Project"}, "values": {"net_doping_per_cm3": [1e+18, 1e+19, 1e+20, 1e+21], "seebeck_coefficient_microvolt_per_K": {"300 K": [-680, -482, -286, -116], "600 K": [-776, -577, -380, -191], "900 K": [-813, -616, -418, -222]}, "seebeck_coefficient_with_scattering_by_density_of_states_microvolt_per_K": {"300 K": [-622, -424, -228, -55], "600 K": [-727, -529, -332, -150], "900 K": [-785, -588, -390, -201]}, "seebeck_coefficient_by_axis_microvolt_per_K": {"best conducting": {"300 K": [-692, -494, -298, -118], "600 K": [-773, -575, -377, -184], "900 K": [-807, -609, -411, -214]}, "second": {"300 K": [-657, -458, -262, null], "600 K": [null, null, null, null], "900 K": [null, null, null, null]}, "third": {"300 K": [-701, -503, -309, -145], "600 K": [-800, -602, -404, -213], "900 K": [-832, -638, -439, -242]}}, "conductivity_over_relaxation_time_1e18_per_ohm_m_s": {"300 K": [0.0058, 0.058, 0.56, 3.9], "600 K": [0.0033, 0.033, 0.32, 2.8], "900 K": [0.0025, 0.025, 0.24, 2.3]}, "conductivity_over_relaxation_time_by_axis_1e18_per_ohm_m_s": {"best conducting": {"300 K": [0.0091, 0.09, 0.88, 6.7], "600 K": [0.0053, 0.053, 0.53, 4.6], "900 K": [0.0039, 0.039, 0.39, 3.5]}, "second": {"300 K": [0.0065, 0.064, 0.6, 3.5], "600 K": [null, null, null, null], "900 K": [null, null, null, null]}, "third": {"300 K": [0.002, 0.019, 0.19, 1.5], "600 K": [0.0014, 0.014, 0.13, 1.2], "900 K": [0.0011, 0.011, 0.11, 1.1]}}, "undoped_seebeck_coefficient_microvolt_per_K": {"900 K": -479}, "undoped_seebeck_coefficient_with_scattering_by_density_of_states_microvolt_per_K": {"900 K": -660}, "undoped_seebeck_coefficient_by_axis_microvolt_per_K": {"best conducting": {"900 K": -542}, "second": {"900 K": null}, "third": {"900 K": 119}}, "undoped_conductivity_over_relaxation_time_1e18_per_ohm_m_s": {"900 K": 0.00013}, "undoped_conductivity_over_relaxation_time_by_axis_1e18_per_ohm_m_s": {"best conducting": {"900 K": 0.00019}, "second": {"900 K": null}, "third": {"900 K": 9.4e-05}}, "undoped_carriers_of_each_sign_per_cm3": {"900 K": 3.7e+16}, "fermi_level_above_the_conduction_band_bottom_eV": {"300 K": [-0.15, -0.09, -0.03, 0.04], "600 K": [-0.37, -0.25, -0.13, 0.0], "900 K": [-0.6, -0.42, -0.24, -0.05]}, "conductivity_mass_in_electron_masses": {"300 K": [4.8, 4.9, 5.1, 7.2], "600 K": [8.5, 8.5, 8.7, 10], "900 K": [11, 11, 12, 12]}, "seebeck_mass_in_electron_masses": {"300 K": [4.2, 4.2, 4.2, 4.3], "600 K": [4.4, 4.4, 4.4, 4.4], "900 K": [4.0, 4.0, 4.0, 3.9]}, "highest_power_factor_over_relaxation_time_1e10_W_per_m_K2_s": {"300 K": 6.0, "600 K": 10, "900 K": 11}, "doping_at_that_power_factor_per_cm3": {"300 K": 4e+20, "600 K": 1e+21, "900 K": 1e+21}, "seebeck_coefficient_at_that_power_factor_microvolt_per_K": {"300 K": -177, "600 K": -191, "900 K": -222}, "gap_of_these_bands_eV": 1.76}, "ground_state": {"method": "r²SCAN", "program": "dft", "energy_above_hull_meV_per_atom": 18, "magnetic_order": "none"}, "notes_on_the_results": {"notes": ["The bands are r²SCAN's, corrected by a fit to HSE06's own levels at 35 k-points. Near the edges the fit misses a point that is left out of it by about 3 meV, on average.", "The bands have a gap of 1.76 eV, against a gap of 0.83 eV in r²SCAN with spin–orbit coupling.", "The sums count the calculated bands' states within 1.2 eV of the band edges, with BoltzTraP2's limit on the Fermi function's argument (fd._FD_XMAX) set to 60. For the second set, our script finds the mean squared velocity at each energy in bins of 0.005 meV, on up to eight randomly shifted k-meshes.", "BoltzTraP2 interpolated the bands from 383 k-points that symmetry leaves distinct, and misses further points near the edges by about 1 meV. The crystal's lattice planes lie up to 14.6 Å apart, so each k-point near a band edge was put on a line of 16 across the zone, at right angles to those planes. As a check, the sums were repeated with lines of half as many, and with a Fourier series that is smoother from one line to the next, each time with other random shifts. That changes the given tables of Seebeck coefficients and conductivities by 5% or less, with a coefficient's size taken as at least 86 μV/K and at most 500. Any that it changes by over 5%, or doesn't give, is null, as is an axis's coefficient wherever its conductivity is. So is any mass or power factor that rests on one, or itself changes by over 10%, or whose best doping isn't settled.", "The undoped values hang on the gap, and the coefficient above all on the assumption that electrons and holes have the same relaxation time. At 900 K they hold only for a perfect crystal, since a real one's defects can outnumber so few carriers. At 300 and 600 K so few carriers cross the gap that they aren't given.", "The highest power factor is sought among the dopings of 10¹⁷ to 10²¹ per cm³ that give the coefficient the carriers' own sign, and leave the Fermi level within 0.5 eV of the gap. At 600 and 900 K it is still rising at one of those limits."]}, "run_times": {"this_property": ["r²SCAN+SOC single point with band energies, 6 runs (48 atoms, 36 k-points): from 53 s (bands at 5 k-points) to 1.7 min (bands at 26 k-points) on 16 vCPUs (AMD EPYC), summing to 8.1 min.", "Gaussian-process model of a hybrid's correction to the bands, 3 runs: 1 to 2 s each on 4 vCPUs (AMD EPYC), summing to 5 s.", "HSE06+SOC single point with band energies, 5 runs (48 atoms, 8 k-points, bands at 6 k-points, light settings): 9.1 to 14 min each on 8 vCPUs (AMD EPYC), summing to 60 min.", "r²SCAN+SOC single point with band energies, 9 runs (48 atoms, 36 k-points, bands at 35 k-points): 2.0 to 5.4 min each on 16 vCPUs (Intel Xeon), summing to 33 min.", "BoltzTraP2, band interpolation and Boltzmann transport, 3 runs (48 atoms, 37 bands): from 27 s (195 irreducible k-points) to 50 s (383 irreducible k-points) on 4 vCPUs (AMD EPYC), summing to 2.1 min.", "Together these used 19 vCPU-hours."]}}